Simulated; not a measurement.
{"formula": "Bi3InTe4", "space_group": "Pm", "property": "Bader charges", "method": {"name": "r²SCAN+rVV10, with Bader's analysis of the density", "program": "our DFT code", "known_error": "In our tests on over 100 crystals, our DFT code's and VASP's mean charges of an element differed by 0.01 e in the median, and by about 0.3 e at most, in perchlorates, where our DFT code's match a calculation with all the electrons."}, "notes": ["Sites are numbered by element in the order of the structure's list, and are given only where an element's atoms differ by 0.05 e or more.", "A Bader charge is not an oxidation state: in a salt it's usually smaller, and in an alloy it also counts how the atoms share the space.", "Our own script averages the atoms' charges, and gives any maximum of the density on a bond between two like atoms of a non-metal or metalloid to those atoms.", "Electrons between the atoms, as in an electride, count as an atom's unless the density has a maximum there.", "The values leave out spin–orbit coupling."], "structure": {"cell": {"a": 7.566, "b": 4.363, "c": 24.623, "beta": 90.15}, "sites": [["Bi", "1a", 0, 0, 0], ["Bi", "1a", 0.0017, 0, 0.2474], ["Bi", "1a", 0.3346, 0, 0.1795], ["Bi", "1a", 0.3333, 0, 0.4266], ["Bi", "1a", 0.6667, 0, 0.5911], ["Bi", "1b", 0.5005, 0.5, 0.0001], ["Bi", "1b", 0.5023, 0.5, 0.2476], ["Bi", "1b", 0.8346, 0.5, 0.1792], ["Bi", "1b", 0.8347, 0.5, 0.4278], ["In", "1a", 0.6661, 0, 0.8385], ["In", "1b", 0.1664, 0.5, 0.5907], ["In", "1b", 0.1673, 0.5, 0.839], ["Te", "1a", -0.0005, 0, 0.781], ["Te", "1a", 0.0123, 0, 0.5108], ["Te", "1a", 0.3258, 0, 0.6532], ["Te", "1a", 0.3332, 0, 0.9175], ["Te", "1a", 0.6697, 0, 0.3566], ["Te", "1a", 0.6679, 0, 0.071], ["Te", "1b", 0.1657, 0.5, 0.3553], ["Te", "1b", 0.167, 0.5, 0.0709], ["Te", "1b", 0.4929, 0.5, 0.5081], ["Te", "1b", 0.4991, 0.5, 0.7801], ["Te", "1b", 0.8317, 0.5, 0.9175], ["Te", "1b", 0.8424, 0.5, 0.6573]], "relaxed_in": "r²SCAN+rVV10", "starting_structure": "a calculated one from the Materials Project"}, "values": {"mean_charges_e": {"Bi": 0.45, "In": 0.86, "Te": -0.55}, "charges_of_unlike_sites_e": {"Bi1": 0.74, "Bi2": 0.08, "Bi3": 0.07, "Bi4": 0.76, "Bi5": 0.76, "Bi6": 0.74, "Bi7": 0.07, "Bi8": 0.07, "Bi9": 0.73, "Te1": -0.52, "Te2": -0.68, "Te3": -0.48, "Te4": -0.69, "Te5": -0.48, "Te6": -0.47, "Te7": -0.49, "Te8": -0.47, "Te9": -0.67, "Te10": -0.52, "Te11": -0.69, "Te12": -0.45}, "mean_basin_volumes_Å3": {"Bi": 30.9, "In": 21.2, "Te": 39.3}}, "ground_state": {"method": "r²SCAN+rVV10", "program": "our DFT code", "energy_above_hull_meV_per_atom": 29, "magnetic_order": "none"}, "run_times": {"this_property": ["Our DFT code, r²SCAN+rVV10 single point with Bader charges (24 atoms, 120 k-points): 83 s on 16 vCPUs (AMD EPYC)."]}}